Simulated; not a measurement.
{"property": "capture of carriers at a defect's level", "host": "monoclinic HfO₂", "formula": "HfO2", "space_group": "P2_1/c", "defect": "N on a site of O next to Zr on a site of Hf", "symbol": "N_O–Zr_Hf", "level": "(+1/0)", "lies_on": "site 2 of O's 2 kinds (3 Hf at a mean 2.08 Å in the crystal)", "series": ["Capture at the levels of N_O–Zr_Hf in monoclinic HfO₂", "Capture at the (+1/0) level of N_O in monoclinic HfO₂, alone and with a neighbouring defect", "Capture at the (+1/0) level of Zr_Hf in monoclinic HfO₂, alone and with a neighbouring defect"], "method": "Every value is calculated by DFT, and not measured, in our plane-wave PAW DFT code. Each is under its method's name: the screened hybrid HSE06; DD-r²SCAN, which is r²SCAN with a share of 1/ε∞ = 0.22 of unscreened exact exchange; the middle-range hybrid HISS; or plain r²SCAN, whose gap is too narrow. The cell has 144 sites, on r²SCAN's lattice, with one mean-value k-point and smooth cutoffs centred on 510 eV (HSE06 and HISS) and 540 eV (DD-r²SCAN and r²SCAN). Each charge's start came from a search of many sites, shapes and spins in r²SCAN and HSE06, on an earlier build. HSE06 relaxed those starts. To find two states that a downhill path joins, one charge's structure is then given the other charge and relaxed. Each method relaxed both states at those spins, and followed each along the line through the minima, with closed shells kept unpolarised. Lower electronic states were searched for at both minima's structures, and not at the other points. The points take a looser SCF tolerance than the default, which moved a test's energy by under 0.2 meV. Where the carrier leaves its orbital on the defect, the difference of the two curves is extended as a straight line. Levels have Kumagai and Oba's correction (Phys. Rev. B 89, 195205), and count from that method's own band edges. The ions beyond the cell are added, as a second vibration that a point charge displaces, to the relaxation energies, Huang–Rhys factors, light, barriers and cross-sections. Cross-sections follow Alkauskas, Yan and Van de Walle (Phys. Rev. B 90, 075202), on each method's anharmonic curves. All take HSE06's electron–phonon coupling with the bands within 26 meV of the edge, uncorrected for the cell's charge, and a point charge's Sommerfeld factor at HSE06's harmonic mean mass. That analysis is by our own code. There is no spin–orbit coupling, dispersion term, vibrational entropy or narrowing of the gap by vibrations.", "lab_check": {"result": "This kind missed most of the marks that were set before it was compared with measurements. Only its levels passed. The figures are HSE06's, mostly for Si, Ge and GaN, and no gate oxide or silicon nitride was checked.", "levels": "Passed in HSE06 and DD-r²SCAN, and missed in the other two. 55 of 57 were found, and missed by 0.13 eV on average (10% of the gap), and by up to 0.67. DD-r²SCAN's missed by 0.13, HISS's by 0.18 and r²SCAN's by 0.28. Differences within a host missed by 0.14 eV, which is 90% of their mean size, though those over 0.2 eV had the right sign in 93% of pairs. The only three in oxides (Ga₂O₃ and ZnO) were all about 0.4 eV too shallow (34 to 71% of their depth). HSE06's gaps of GaN and AlN are 8% too narrow, and the other hybrids' 5 to 16% too wide. Oxides' gaps may be further off.", "relaxation_energies": "Missed. 20 were too large by 0.17 eV on average (53% of the measured mean), as an offset and not a factor, and the other hybrids' were larger still. In GaN about 0.07 eV of that comes from how the measured ones are defined. Changes within a host were good to 28%, and those over 0.1 eV had the right sign in 96% of pairs. Ten phonon energies were 37% too low, largely as they leave out the ions beyond the cell.", "light": "Missed. All 16 energies were too low, by 0.45 eV on average (17%; DD-r²SCAN's missed by 12% and HISS's by 11%) and by up to 1.3 in ZnO, though changes over 0.2 eV within a host all had the right sign. Ten widths in GaN were within 11% on average, but their order was unreliable.", "cross_sections": "Missed badly. 30 of 44 got a value. The 16 that release under three times their relaxation energy were off by a median factor of 10, and by up to 10⁵. The other 14 were off by a median factor of about 6,000, and by up to 10¹⁰ or more, nearly all too low, as were all 7 at attractive centres.", "barriers": "Missed. The cross-sections' own had a value for only 11, which missed by 0.02 eV on average, or as much as their size. Of the 16 classical barriers on the curves, 8 were under 0.1 eV, and the rest were 0.12 to 2.3 eV. So a high barrier or a small cross-section here doesn't show that the real capture is slow."}, "known_error": "A random sample, of 69 levels of 25 defects, was repeated in HSE06 in a cell about twice as large, at one k-point. In gaps over 2 eV the levels moved by 0.3% of the gap on average, the relaxation energies by 1.5% of their mean and the barriers by 5% of theirs. In narrower gaps those were 1.3%, 7% and 27%, the last mostly in a few cases. Cross-sections typically moved under twofold, but at worst by over 10⁵ (in Ge). By the later, fuller set of those repeats, about one in nine distances between the minima, and one in seven Huang–Rhys factors, moved by 10% or more. Searching 26 crossings in all coordinates changed their barriers by about 20% of their mean, and lowered 5 by over 0.1 eV. In a small cell, VASP's HSE06 repeated 172 sums of the two relaxation energies to 0.3% of their mean in the wider gaps, and to 0.5% in the narrower. In one more it ended in another electronic state, and was 55% higher. A barrier that rests on an extended curve is rough. Searching 61 defects again, with three times the random moves, found a lower state at 7 of their 183 stable charges (4%).", "definitions": "Q is the mass-weighted distance along the straight line from the higher charge's minimum (x = 0) to the lower's (x = 1). A charge's relaxation energy is its energy at the other's structure above its own minimum. Its phonon energy is from the cell's curvature along Q about that minimum, and its Huang–Rhys factor counts the phonons in its relaxation. A barrier on the curves is the least classical energy at which the two states meet, with the carrier at its band's edge. Tunnelling or a crossing off the line can make a real activation energy far lower, and a repulsive centre's field adds to it. Marcus's is (released − λ)²/4λ, for the mean relaxation energy λ, where the two are within twofold. A capture is inverted if it releases more than the final charge's relaxation energy. Light's energies are vertical ones, between the level and that band's edge. They're given where they lie in the gap and both charges keep the carrier on the defect, and don't show that it glows. A width is at half height, for a Gaussian. It takes one vibration along the line for all those in the cell, and so is narrower than they would give wherever soft and stiff ones both take part. A cross-section is for direct capture by many phonons alone, into one final structure, and is the coefficient over √(3kT/m), with the density-of-states mass. It leaves out capture through excited or hydrogen-like states, other vibrations, Auger capture and light, so a real one can be far larger. The carrier is taken to be in its band, though many oxides trap holes by themselves. A host's atom between the sites, with an empty site beside it, has sometimes just swung aside by about 1 Å, with its bonds whole. A small v is a vacancy.", "notes_with_values_in_HSE06_unless_they_name_another_method": ["In this host HSE06 traps a hole with no defect, about 0.11 eV from its band's edge. So a defect binds one only by as much as its level is deeper than that.", "Some of these results are doubtful; see the notes after them."], "band_gap_eV": {"HSE06": 5.72, "DD-r²SCAN": 6.58, "HISS": 6.58, "r²SCAN": 4.59}, "level_above_valence_band_eV": {"HSE06": 1.82, "DD-r²SCAN": 1.99, "HISS": 2.24, "r²SCAN": 0.83}, "distance_between_the_minima_u½Å": {"HSE06": 5.94, "DD-r²SCAN": 5.92, "HISS": 5.92, "r²SCAN": 5.93}, "longest_move_of_an_atom_Å": {"HSE06": 0.87, "DD-r²SCAN": 0.87, "HISS": 0.87, "r²SCAN": 0.88}, "part_of_each_relaxation_energy_from_ions_beyond_the_cell_eV": 0.28, "states": [{"charge": 1, "net_spin_μB": 0, "structure_in_HSE06": "One N lies 0.56 Å from a 3-fold site of O, with 1 O at 1.48 Å, 2 Hf at 2.15 Å and 1 Zr at 2.18 Å. One Zr lies on a 7-fold site of Hf, with 6 O at 2.07 to 2.19 Å and 1 N at 2.18 Å. Those two atoms are 2.18 Å apart. Of the host's other atoms, these have drawn apart: Hf–O from 2.14 to 3.08 Å.", "relaxation_energy_eV": {"HSE06": 2.28, "DD-r²SCAN": 2.29, "HISS": 2.57, "r²SCAN": 1.53}, "phonon_energy_meV": {"HSE06": 72, "DD-r²SCAN": 70, "HISS": 76, "r²SCAN": 65}, "Huang_Rhys_factor": {"HSE06": 31.0, "DD-r²SCAN": 32.0, "HISS": 33.0, "r²SCAN": 23.0}}, {"charge": 0, "net_spin_μB": 1, "structure_in_HSE06": "One N lies on a 3-fold site of O, with 2 Hf at 2.10 Å, 1 Zr at 2.19 Å and 2 O at 2.59 to 2.62 Å. One Zr lies on a 7-fold site of Hf, with 6 O at 2.03 to 2.25 Å and 1 N at 2.19 Å. Those two atoms are 2.19 Å apart.", "relaxation_is_a_rough_one_from_an_extended_curve_in": "HISS and r²SCAN", "relaxation_energy_eV": {"HSE06": 3.93, "DD-r²SCAN": 4.29, "HISS": 4.78, "r²SCAN": 4.08}, "phonon_energy_meV": {"HSE06": 37, "DD-r²SCAN": 38, "HISS": 39, "r²SCAN": 37}, "Huang_Rhys_factor": {"HSE06": 100.0, "DD-r²SCAN": 110.0, "HISS": 120.0, "r²SCAN": 110.0}}], "electron_capture": {"reaction": "N_O–Zr_Hf(+1) + e⁻ → N_O–Zr_Hf(0)", "centre": "attractive", "energy_released_eV": {"HSE06": 3.9, "DD-r²SCAN": 4.59, "HISS": 4.33, "r²SCAN": 3.75}, "barrier_rests_on_an_extended_curve_in": "HSE06, DD-r²SCAN, HISS and r²SCAN", "barrier_on_the_curves_eV": {"HSE06": 0.02, "DD-r²SCAN": 0.0, "HISS": 0.03, "r²SCAN": 0.01}, "Marcus's_barrier_eV": {"HSE06": 0.05, "DD-r²SCAN": 0.13, "HISS": 0.03}, "emitted_light_eV": {"DD-r²SCAN": 0.3}, "no_cross_section": "No usable electron–phonon coupling was obtained."}, "hole_capture": {"reaction": "N_O–Zr_Hf(0) + h⁺ → N_O–Zr_Hf(+1)", "centre": "neutral", "energy_released_eV": {"HSE06": 1.82, "DD-r²SCAN": 1.99, "HISS": 2.24, "r²SCAN": 0.83}, "barrier_on_the_curves_eV": {"DD-r²SCAN": 0.06, "HISS": 0.07}, "Marcus's_barrier_eV": {"HSE06": 0.13, "DD-r²SCAN": 0.13, "HISS": 0.14}, "absorbed_light_that_frees_the_carrier_eV": {"DD-r²SCAN": 6.28}, "doubts_on_the_cross_section": "The coupling was taken at a minimum beyond the stretch over which the curves follow one orbital, so it may be another orbital's.", "direct_multiphonon_cross_section_at_300_K_cm²": {"HSE06": 1.4e-16, "DD-r²SCAN": 3.4e-15, "HISS": 2.4e-15, "r²SCAN": 8.7e-21}, "its_range_among_the_hybrids_in_decades": 1.4, "in_HSE06": {"coupling_eV_per_u½Å": 0.0079, "coupling_taken_at": "N_O–Zr_Hf(+1)", "Sommerfeld_factor_at_300_K": 1.0, "coefficient_at_300_K_cm³_per_s": 9.4e-10, "cross_section_cm²": {"150 K": 1.2e-17, "450 K": 3.9e-16}, "its_activation_energy_near_300_K_eV": 0.07}}, "agreement_between_methods": {"the_level_lies": {"in the gap's lower half": "HSE06, DD-r²SCAN, HISS and r²SCAN"}, "the_lower_barrier_on_the_curves_is": {"the electron's": "HSE06, DD-r²SCAN and r²SCAN", "neither, within 0.05 eV or both too high": "HISS"}, "the_electron's_capture_is": {"not inverted": "HSE06, HISS and r²SCAN", "inverted": "DD-r²SCAN"}, "the_hole's_capture_is": {"not inverted": "HSE06, DD-r²SCAN, HISS and r²SCAN"}, "range_of_λ_among_the_hybrids_as_percent_of_its_mean": 17}, "atoms_in_HSE06": {"orbital_that_takes_the_carrier": "By Löwdin's projections at x = 0.5 and one k-point, which can make like atoms differ, it has 56% on N1 (mostly p) and 21% on O1 (mostly p), and 2% on the half of the atoms that is furthest from the defect.", "bonds_and_near_distances_that_change_most_Å_from_+1_to_0": ["O1–N1 1.483 → 2.789", "Hf4–O1 3.080 → 2.154", "O1–Hf1 2.957 → 3.778", "Hf3–O1 2.182 → 2.052", "O4–Zr1 2.123 → 2.251", "O10–Hf4 2.026 → 2.133"], "columns": "atom | place at x = 0, in Å from the defect's middle | move to x = 1, in Å | moments at x = 0 and 1, in μB | Bader charges likewise", "nearest_atoms": ["N1 | 0.54 -0.56 0.77 | -0.23 0.32 0.39 | 0.00 0.72 | -0.98 -1.26", "Zr1 | -0.54 0.56 -0.77 | 0.10 -0.12 -0.02 | 0.00 0.02 | 2.66 2.69", "O1 | 0.68 -1.10 -0.60 | 0.04 0.01 -0.87 | 0.00 0.03 | -0.96 -1.34", "O2 | 1.26 1.55 -0.52 | 0.03 -0.01 0.02 | 0.00 0.00 | -1.36 -1.35", "O3 | -1.15 1.96 -2.21 | 0.04 -0.04 0.01 | 0.00 0.00 | -1.40 -1.41", "O4 | -1.55 1.97 0.45 | 0.01 0.00 -0.01 | 0.00 0.01 | -1.40 -1.40", "Hf1 | -0.90 -1.77 1.81 | -0.04 0.00 0.05 | 0.00 0.04 | 2.75 2.73", "Hf2 | 2.05 0.87 1.35 | 0.02 0.03 0.05 | 0.00 0.03 | 2.73 2.72", "O5 | -2.05 -0.67 0.21 | 0.00 -0.02 0.00 | 0.00 0.01 | -1.41 -1.40", "O6 | -1.42 -0.61 -2.40 | -0.17 0.00 -0.02 | 0.00 0.00 | -1.41 -1.41", "O7 | 3.19 -0.69 0.20 | -0.10 0.01 0.00 | 0.00 0.01 | -1.39 -1.41", "O8 | 0.78 -2.93 2.18 | 0.05 0.12 -0.07 | 0.00 0.03 | -1.35 -1.35", "O9 | -0.06 -0.94 3.56 | -0.13 -0.17 0.21 | 0.00 0.01 | -1.36 -1.36", "Hf3 | 2.51 -2.19 -1.11 | -0.06 0.02 -0.10 | 0.00 0.00 | 2.77 2.77", "Hf4 | -0.09 -1.81 -3.50 | 0.07 0.07 0.12 | 0.00 0.00 | 2.75 2.77", "O10 | -0.69 -3.21 -4.83 | 0.02 0.01 0.03 | 0.00 0.00 | -1.39 -1.41"]}, "curves_in_HSE06": {"columns": "x | Q in u½Å | the cell's energy in eV above its own minimum, of N_O–Zr_Hf(+1) | of N_O–Zr_Hf(0). Brackets mark a point that the curve leaves out, as one charge's electrons are changing their state there or before it, and a dash one that wasn't obtained.", "points": ["-0.27 | -1.61 | 2.672 | –", "-0.22 | -1.29 | 1.457 | –", "-0.16 | -0.93 | 0.630 | –", "-0.11 | -0.67 | 0.291 | (4.140)", "0.00 | 0.00 | 0.000 | (3.642)", "0.12 | 0.74 | 0.201 | 2.994", "0.25 | 1.48 | 0.609 | 2.171", "0.38 | 2.23 | 1.046 | 1.486", "0.50 | 2.97 | 1.423 | 0.973", "0.62 | 3.71 | 1.693 | 0.581", "0.75 | 4.45 | 1.846 | 0.281", "0.88 | 5.20 | 1.917 | 0.078", "1.00 | 5.94 | 1.995 | 0.000", "1.17 | 6.96 | 2.310 | 0.197", "1.29 | 7.67 | 2.806 | 0.645", "1.41 | 8.37 | 3.641 | 1.451", "1.52 | 9.02 | 4.865 | 2.658"]}, "host_crystal": {"primitive_cell_Å": ["5.1136 0.0000 -0.0068", "0.0000 5.1816 0.0000", "-0.8647 0.0000 5.2237"], "supercell_matrix": [[-1, 2, -1], [1, 2, 1], [2, -1, -1]], "nearest_image_Å": 12.4, "means_over_directions_in_r²SCAN": {"optical_permittivity": 4.55, "static_permittivity": 17.6, "mean_longitudinal_optical_phonon_meV": 83}, "masses_of_one_band_and_valley_in_HSE06": {"electron": {"density_of_states": 1.6, "harmonic_mean": 1.3}, "hole": {"density_of_states": 3.1, "harmonic_mean": 2.7}}}, "notes_on_the_results": {"notes_with_values_in_HSE06_unless_they_name_another_method": ["N_O–Zr_Hf(+1) is never the lowest charge (a negative U), by at least 0.07 eV: +2 and -1 are equal at 1.74 eV from the valence band's edge, though their lowest states and its own aren't all on one kind of site.", "At the other charge's structure N_O–Zr_Hf(+1) has a lower electronic state than the one whose values are given: by 0.73 eV in HSE06 (net spin 2 μB), 0.96 eV in DD-r²SCAN (net spin 2 μB), 0.98 eV in HISS (net spin 2 μB) and 0.51 eV in r²SCAN (net spin 2 μB).", "N_O–Zr_Hf(0) is never the lowest charge (a negative U), by at least 0.16 eV: +2 and -1 are equal at 1.74 eV from the valence band's edge, though their lowest states and its own aren't all on one kind of site.", "In HSE06 and DD-r²SCAN the carrier changes its orbital on the defect between the minima. The curves keep to one orbital, so barriers beyond that change are less sure.", "In HSE06, DD-r²SCAN, HISS and r²SCAN an atom moves by over 0.6 Å, so one straight vibration describes the change only roughly."]}, "run_times": ["HSE06 relaxation and search for lower electronic states in our DFT code, 3 runs (144 atoms): 35 to 48 s each on one H100.", "HSE06 in our DFT code: both charges' relaxations, the points of both curves, and the searches for lower electronic states (144 atoms): 356 s on one H100.", "HSE06 relaxation of the perfect supercell, and band edges in the primitive cell, in our DFT code (144 atoms): 19 s on one H200.", "HSE06 electron–phonon couplings with the band edges in our DFT code (144 atoms): 76 s on one H100.", "DD-r²SCAN in our DFT code: both charges' relaxations, the points of both curves, and the searches for lower electronic states (144 atoms): 410 s on one H100.", "DD-r²SCAN relaxation of the perfect supercell, and band edges in the primitive cell, in our DFT code (144 atoms): 17 s on one H200.", "HISS in our DFT code: both charges' relaxations, the points of both curves, and the searches for lower electronic states (144 atoms): 484 s on one H100.", "HISS relaxation of the perfect supercell, and band edges in the primitive cell, in our DFT code (144 atoms): 49 s on one H200.", "r²SCAN in our DFT code: both charges' relaxations, the points of both curves, and the searches for lower electronic states (144 atoms): 1,433 s on 32 vCPUs (Intel Xeon 6975P-C).", "r²SCAN relaxation of the perfect supercell, and band edges in the primitive cell, in our DFT code (144 atoms): 20 s on 32 vCPUs (AMD EPYC)."]}